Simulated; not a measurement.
{"formula": "Pd5GaAs", "space_group": "P4/mmm", "property": "plasma frequency and Fermi velocity", "method": {"name": "r²SCAN", "program": "The DFT code and BoltzTraP2 26.3.1", "known_error": "In our tests on 28 metals, its plasma frequencies missed the measured ones by 13% in the median and were mostly too high, most of all in the magnets Fe and FeSn, at 1.7 and 2.6 times the measured."}, "notes": ["BoltzTraP2 interpolated the bands from 450 irreducible k-points. The sums over the Fermi surface are at 300 K, without spin–orbit coupling. The plasma frequency is Drude's, unscreened. All electrons are taken to have one mean free path λ, which isn't calculated. Correlations that make electrons heavier are left out."], "values": {"plasma_frequency_eV": 3.08, "rms_fermi_velocity_1e5_m_per_s": 6.81, "resistivity_times_mean_free_path_1e-16_ohm_m2": 37.5, "lowest_plasma_frequency_eV": 2.95, "highest_plasma_frequency_eV": 3.32, "resistivity_times_mean_free_path_along_best_axis_1e-16_ohm_m2": 31.5, "resistivity_times_mean_free_path_along_worst_axis_1e-16_ohm_m2": 41.5}, "structure": {"cell": {"a": 3.957, "c": 6.888}, "sites": [["Pd", "1a", 0, 0, 0], ["Pd", "4i", 0, 0.5, 0.2787], ["Ga", "1c", 0.5, 0.5, 0], ["As", "1b", 0, 0, 0.5]], "relaxed_in": "r²SCAN", "starting_structure": "a calculated one from the Materials Project"}, "ground_state": {"method": "r²SCAN", "program": "dft", "energy_above_hull_meV_per_atom": 0, "magnetic_order": "none"}, "notes_on_the_results": {"notes": ["The plasma frequency is 2.95 eV in the ab plane and 3.32 along c, with a root mean square of 3.08.", "The resistivity times λ is 41.5 × 10⁻¹⁶ Ω m² in the ab plane and 31.5 along c, with a harmonic mean of 37.5."]}, "run_times": {"this_property": ["r²SCAN single point with band energies, 2 runs (7 atoms, 392 k-points): 8 s (bands at 75 k-points) and 12 s (bands at 192 k-points) on 4 vCPUs (AMD EPYC).", "r²SCAN single point with band energies, 3 runs (7 atoms, 392 k-points): from 5 s (bands at 320 k-points) to 20 s (bands at 450 k-points) on 16 vCPUs, summing to 31 s.", "BoltzTraP2, band interpolation and Boltzmann transport, 3 runs (7 atoms, 6 bands): from 8 s (75 irreducible k-points) to 9 s (450 irreducible k-points) on 4 vCPUs (AMD EPYC), summing to 26 s.", "Together these used 11 vCPU-minutes."]}}